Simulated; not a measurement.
{"formula": "Sr4Fe4O11", "space_group": "Cmmm", "property": "lattice thermal conductivity", "of": {"temperature_K": 300}, "method": {"name": "the phonons' Boltzmann equation with three-phonon, four-phonon and isotope scattering but none by spins, and wave-like tunnelling between branches, on forces from r²SCAN+U", "program": "The DFT code, phono3py 4.13 and FourPhonon 1.3, with our own scripts for the force constants", "known_error": "In our test of r²SCAN near 300 K on 44 crystals that are bonded in three dimensions, it lay typically 13% above single crystals' measured values and 50% above polycrystals', and one in ten was off by a factor of 2. None of those was a metal or a magnet, or held hydrogen."}, "notes": ["The conductivity is a mean over directions, for the perfect lattice as it is at 0 K, whether or not that survives to this temperature.", "The force constants were fitted to the forces in 38 randomly displaced supercells, with Born charges found by perturbation theory with PBEsol+U, on the crystal as relaxed in that, with a U of 3.5 eV on Fe.", "The forces are those of the antiferromagnetic state that was calculated, at 0 K. Heat that the spins carry is left out, and so is their scattering of phonons. That scattering would lower the lattice's part, above all where the spins are disordered. In our test at 300 K, MnF₂, MnO and MnTe, and NiO and Fe₂O₃ with a U, came out at 0.7 to 1.4 times their measured conductivities, but Cr₂O₃ at 3.4 times.", "The strongest bonds set the cubic forces' share, which says little of a loosely held atom.", "The carriers' medians are weighted by the heat that each mode carries, and that of the free path needn't be the product of the other two. These medians follow whichever modes still carry the heat, so more scattering can raise them.", "Branches are counted from the lowest at each wavevector.", "The phonons' mesh has 450 wavevectors, and a listed mode's share of the heat is that of all its equivalent wavevectors together. The modes nearest Γ also stand for the longer waves that the mesh misses, so their shares, and those of the lowest frequencies, depend on the mesh.", "Tunnelling between branches is in the conductivity, and is left out of the shares of the heat and of the medians.", "The grains' walls are taken to scatter every phonon. The values by axis within one grain have the bulk crystal's tunnelling.", "An element's sites are numbered in the order in which the structure lists them.", "The heat capacity and the diffusivity too are the vibrations' alone.", "Wavevectors q are in the reciprocal axes of the conventional cell. After ≡ comes the shortest equivalent one.", "The remaining notes are on the crystal's structure and ground state.", "In our tests on oxides, the gap in r²SCAN with a U missed measured ones by 0.5 eV on average, and was about as often too wide as too narrow.", "r²SCAN+U can choose the wrong magnetic order, or give one to a crystal that really has none."], "structure": {"cell": {"a": 7.689, "b": 10.996, "c": 5.48}, "sites": [["Sr", "2a", 0, 0, 0], ["Sr", "2b", 0.5, 0, 0], ["Sr", "4j", 0, 0.2589, 0.5], ["Fe", "4e", 0.25, 0.25, 0], ["Fe", "4h", 0.2529, 0, 0.5], ["O", "2c", 0.5, 0, 0.5], ["O", "4i", 0, 0.271, 0], ["O", "16r", 0.2237, 0.1195, 0.2628]], "relaxed_in": "r²SCAN+U (U = 2.5 eV on Fe)", "starting_structure": "a measured one from the Crystallography Open Database"}, "values": {"conductivity_W_per_m_K": 3.5, "conductivity_by_axis_W_per_m_K": {"a": 3.3, "b": 3.6, "c": 3.6}, "isotopically_pure_conductivity_W_per_m_K": 3.5, "conductivity_in_100_nm_grains_W_per_m_K": 2.8, "conductivity_by_axis_within_one_100_nm_grain_W_per_m_K": {"a": 2.8, "b": 2.8, "c": 2.9}, "frequency_below_which_heat_is_carried_in_100_nm_grains_cm-1": {"50%": 94, "90%": 357}, "percent_of_heat_by_the_lowest_three_branches_in_100_nm_grains": 49, "lattice_thermal_diffusivity_mm2_per_s": 1.3, "isochoric_heat_capacity_MJ_per_m3_K": 2.78, "heat_carriers": {"median_free_path_nm": 16, "median_speed_km_per_s": 3.2, "median_lifetime_ps": 5.2, "percent_of_heat_capacity_that_carries_half_the_heat": 0.74}, "frequency_below_which_heat_is_carried_cm-1": {"50%": 70, "90%": 313}, "percent_of_heat_by_frequency_cm-1": {"0 to 50": 30, "50 to 100": 32, "100 to 150": 9, "150 to 200": 8, "200 to 250": 6, "250 to 300": 3, "300 to 350": 3, "350 to 400": 2, "400 to 450": 1, "over 450": 5}, "percent_of_heat_by_branch": {"1": 15, "2": 25, "3": 19, "4": 3, "5": 1, "6": 1, "7 to 57": 35}, "modes_that_carry_the_most_heat": [{"branch": 3, "at": "q = (0, 1/5, 0)", "equivalent_wavevectors": 2, "frequency_cm-1": 45, "speed_km_per_s": 7.3, "lifetime_ps": 26, "percent_of_heat": 5.5}, {"branch": 3, "at": "q = (0, 0, 1/9)", "equivalent_wavevectors": 2, "frequency_cm-1": 49, "speed_km_per_s": 7.0, "lifetime_ps": 18, "percent_of_heat": 4.2}, {"branch": 2, "at": "q = (0, 1/5, 1/9)", "equivalent_wavevectors": 4, "frequency_cm-1": 40, "speed_km_per_s": 4.2, "lifetime_ps": 22, "percent_of_heat": 3.1}, {"branch": 2, "at": "q = (1/5, 1/5, 1/9)", "equivalent_wavevectors": 8, "frequency_cm-1": 52, "speed_km_per_s": 3.8, "lifetime_ps": 12, "percent_of_heat": 2.9}, {"branch": 3, "at": "q = (1/5, 1/5, 0)", "equivalent_wavevectors": 4, "frequency_cm-1": 70, "speed_km_per_s": 6.0, "lifetime_ps": 6.7, "percent_of_heat": 2.3}, {"branch": 3, "at": "q = (0, 1/5, 1/9)", "equivalent_wavevectors": 4, "frequency_cm-1": 60, "speed_km_per_s": 6.1, "lifetime_ps": 7.0, "percent_of_heat": 2.0}, {"branch": 2, "at": "q = (0, 1/5, 0)", "equivalent_wavevectors": 2, "frequency_cm-1": 24, "speed_km_per_s": 3.9, "lifetime_ps": 33, "percent_of_heat": 2.0}, {"branch": 2, "at": "q = (1/5, 1/5, 0)", "equivalent_wavevectors": 4, "frequency_cm-1": 41, "speed_km_per_s": 3.6, "lifetime_ps": 14, "percent_of_heat": 1.8}], "heat_capacity_weighted_anharmonic_linewidth_percent_of_frequency": 3.0, "cubic_forces_at_classical_thermal_displacements_percent_of_harmonic": 17, "four_phonon_percent_of_heat_carrying_phonons_scattering": 14, "tunnelling_percent_of_conductivity": 18}, "ground_state": {"method": "r²SCAN+U", "program": "dft", "energy_above_hull_meV_per_atom": 0, "magnetic_order": "antiferromagnetic"}, "notes_on_the_results": {"notes": ["The conductivity would be 17% higher without four-phonon scattering, and unchanged in the relaxation-time approximation.", "Our own correction for the longest sound waves, which phono3py's mesh samples poorly, gives 12% of the conductivity.", "Tunnelling isn't calculated again for the mean values without four-phonon scattering, with one isotope of each element and in grains, but is held at 0.63 W/(m K).", "By the fitted force constants, the lowest optical mode at Γ is 77 cm⁻¹, moving the atoms mostly along a, with 91% of its kinetic energy on Sr (78% on Sr2 and 12% on Sr3); and the lowest mode of the waves that double the cell, at the zone-boundary point q = (1, 0, 0) ≡ (0, 1, 0), is 71 cm⁻¹, moving the atoms mostly along c, with 51% of its kinetic energy on Sr (39% on Sr2 and 11% on Sr1), 37% on O (20% on O3 and 11% on O1) and 12% on Fe (12% on Fe2).", "A separate calculation of its harmonic spectrum, by frozen waves, found no imaginary mode at its own wavevectors."]}, "run_times": {"this_property": ["Drawing of randomly displaced supercells: 3 s on 4 vCPUs (Intel Xeon).", "r²SCAN+U single point, 42 runs (spin-polarised): from 68 s (114 atoms, 6 k-points) to 6.1 min (190 atoms, 9 k-points) on 16 vCPUs (AMD EPYC), summing to 1.9 h.", "PBEsol+U single point, 2 runs (38 atoms, 24 k-points, spin-polarised): 21 to 27 s each on 4 vCPUs (AMD EPYC).", "PBEsol+U single point, 2 runs (38 atoms, 96 k-points, spin-polarised): 22 to 25 s each on 16 vCPUs.", "PBEsol+U search for the lowest filling of the orbitals (38 atoms, 8 k-points, spin-polarised, light settings): 51 s on 4 vCPUs (AMD EPYC).", "PBEsol+U relaxation (38 atoms, 54 k-points, spin-polarised, 6 steps): 23 s on 16 vCPUs (AMD EPYC).", "PBEsol+U single point with band energies, 3 runs (38 atoms, 96 k-points, spin-polarised): from 20 s (bands at 8 k-points) to 55 s (bands at 80 k-points) on 16 vCPUs (AMD EPYC), summing to 1.7 min.", "PBEsol+U DFPT permittivity and Born charges with their ground state (38 atoms, 96 k-points, 576-point k-mesh for the field's response in a reduced basis, spin-polarised): 18 min on 32 vCPUs (AMD EPYC).", "phono3py and FourPhonon, phonon Boltzmann transport with three-phonon scattering and randomly sampled four-phonon processes, after a fit of force constants to given forces (19 atoms, 450 three-phonon q-points): 4.6 min on 16 vCPUs (AMD EPYC).", "Together these used 43 vCPU-hours."]}}